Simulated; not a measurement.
{"formula": "TiTaC2", "space_group": "P4/mmm", "property": "dilute substitutional solute", "of": {"solute": "Al"}, "method": {"name": "r²SCAN supercell, relaxed in a fixed cell and corrected for its strain", "program": "dft", "known_error": "In pure non-magnetic metals, plain r²SCAN missed 22 measured heats of solution by 0.13 eV on average and up to 0.5, 32 changes of volume by 0.6 Å³ and up to 3.8, with transition metals' the worst, and 18 bindings with a vacancy by 0.07 eV and up to 0.2, and all three heats at saturation were 0.3 to 0.7 eV too high; no compound was checked."}, "notes": ["One atom of Al took the place of one of Ti or Ta or C in a supercell of 68 atoms that repeats every 9.3 Å, and the atoms were relaxed in the fixed cell. Each of four unlike sites was calculated.", "No site between the atoms was calculated. Each relaxation kept its starting symmetry, so a lower form with less would have been missed. Zero-point motion and the entropy of vibrations are left out.", "An element's sites are numbered in the order in which the structure lists them.", "The values leave out spin–orbit coupling."], "values": {"replaces": "Ti", "heat_of_solution_from_its_element_eV": 0.64, "chemical_potential_of_the_replaced_atom_for_that_heat_from_its_element_eV": -2.14, "heat_of_solution_at_saturation_eV": 1.02, "change_of_volume_Å3_per_solute_atom": -0.8}, "structure": {"cell": {"a": 3.115, "c": 4.391}, "sites": [["Ti", "1a", 0, 0, 0], ["Ta", "1d", 0.5, 0.5, 0.5], ["C", "1b", 0, 0, 0.5], ["C", "1c", 0.5, 0.5, 0]], "relaxed_in": "r²SCAN", "starting_structure": "an ordered model of a disordered alloy, made by putting other elements into a structure from the Materials Project or the Crystallography Open Database and relaxing it with the learned potential PET-OMat"}, "ground_state": {"method": "r²SCAN", "program": "dft", "energy_above_hull_meV_per_atom": 0, "magnetic_order": "none"}, "notes_on_the_results": {"notes": ["Its heat of solution on Ti is 0.64 eV, counted from fcc Al (space group Fm-3m). That is for the growth of the host that favours the solute most, with a chemical potential, counted from the element at 0 K, of −2.14 eV for Ti, in equilibrium with elemental C and solid Ti₂Ta₃C₅ from our own calculations. It would be 0.70 eV on Ta, 4.43 eV on C2 and 5.27 eV on C1, in the growth that favours each. So those differences aren't site preferences. In a growth in which the host is poorest in Ti, the Al prefers the site of Ti to that of Ta by 0.09 eV. In a growth in which the host is poorest in Ta, the Al prefers the site of Ti to that of Ta by 0.04 eV. In a growth in which the host is poorest in C, the Al prefers the site of Ti to that of Ta by 0.04 eV. At saturation the heat on Ti is 1.02 eV, with chemical potentials, counted from the elements at 0 K, of −0.39 eV for Al and −2.14 eV for Ti, in equilibrium with elemental C, solid Ti₂Ta₃C₅ from our own calculations and solid Al₄C₃ from the Materials Project. That heat depends on how stable solid Ti₂Ta₃C₅ really is, for which only a predicted structure was used. The higher that is, the less dissolves.", "Relaxing moves the nearest atoms: 6 C by 0.01 Å inwards on average. By the cell's stress and the host's bulk modulus, each atom of Al would shrink the crystal by 0.8 Å³, or 8% of a mean atom's volume. No moment was put on the solute."]}, "run_times": {"this_property": ["Choice of a supercell: 3 s on 16 vCPUs (AMD EPYC).", "r²SCAN single point, 11 runs: from 12 s (4 atoms, 3,570 k-points) to 3.3 min (68 atoms, 210 k-points) on 16 vCPUs (AMD EPYC), summing to 15 min.", "r²SCAN relaxation in a fixed cell, 8 runs (68 atoms, 3×3×3 k-mesh): from 23 s (4 steps) to 50 s (6 steps) on 16 vCPUs (AMD EPYC), summing to 4.8 min.", "Together these used 5.3 vCPU-hours.", "Its runs, timed or not, include those on the perfect crystal, but not any shared ones behind its elements' energies and its competing phases."]}}